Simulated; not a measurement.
{"formula": "Be3Al2Si6O18", "space_group": "P6/mcc", "property": "the elastic constants, and the bulk, shear and Young's moduli", "method": {"name": "small strains, starting from the crystal as relaxed in rev-vdW-DF2", "program": "VASP 6.6.1", "run_in": "rev-vdW-DF2", "as_run": ["VASP strained the relaxed crystal, in rev-vdW-DF2."], "in_general": "The cell is strained slightly along each independent direction, its atoms are relaxed, and the elastic constants are read from the stresses, in the ground state's own method and magnetic order. The moduli are Hill's means for a dense polycrystal at 0 K. They say how a perfect crystal gives at first, and nothing of when it yields or breaks. Our DFT code, VASP or ABINIT gives the forces and stresses, and our own scripts fit the constants to them. Outside our DFT code they also relax the atoms, and they correct VASP's stress for its cutoff."}, "notes": ["VASP strained the relaxed crystal, in rev-vdW-DF2."], "structure": {"cell": {"a": 9.281, "c": 9.255}, "sites": [["Be", "6f", 0.5, 0, 0.25], ["Al", "4c", "1/3", "2/3", 0.25], ["Si", "12l", 0.1158, 0.388, 0], ["O", "12l", 0.0737, 0.7636, 0], ["O", "24m", 0.1452, 0.4992, 0.1457]], "relaxed_in": "rev-vdW-DF2", "starting_structure": "a measured one from the Crystallography Open Database"}, "values": {"bulk_modulus_in_GPa": 173, "shear_modulus_in_GPa": 72, "Young's_modulus_in_GPa": 191}, "notes_on_the_results": {"notes": ["Elastic constants in GPa (atoms relaxed under strains of about 1%, x along a and y in the plane of a and b): C₁₁ = 290, C₁₂ = 124, C₁₃ = 116, C₃₃ = 267, C₄₄ = 60.2.", "A polycrystal, by Hill's mean: bulk modulus 173 GPa, shear modulus 72.5 GPa, Young's modulus 191 GPa, Poisson's ratio 0.32."]}, "run_times": {"this_calculation": ["The learned potential PET-OMat, finite-difference Hessian to precondition DFT's relaxation, 5 runs (58 atoms): 12 to 24 s each on 4 vCPUs (AMD EPYC), summing to 89 s.", "VASP, rev-vdW-DF2 relaxation in a fixed cell for the elastic constants, 5 runs (58 atoms, 4×4×4 k-mesh): from 8.3 min (2 steps) to 40 min (3 steps) on 32 vCPUs, summing to 1.9 h.", "Together these used 60 vCPU-hours."]}}